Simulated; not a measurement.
{"formula": "Hg5Se4S", "space_group": "R3m", "property": "Seebeck coefficient against doping and temperature", "of": {"carriers": "electrons"}, "method": {"name": "Boltzmann equation at a constant relaxation time, on HSE06's bands with spin–orbit coupling, as our own script fitted them to its levels and r²SCAN's", "program": "The DFT code and BoltzTraP2 26.3.1", "known_error": "In our tests on five undoped semimetals at 300 K, it had the wrong sign in two, and missed the measured coefficients by 8 to 79 μV/K, while it gave another, Fe₂VAl, a false gap of about 1 eV. In later tests with the DFT code on ScAs and WSi₂, whose bands overlap by over 1 eV, it had the right signs, and missed their small coefficients by up to 7 μV/K. In our tests on 16 doped crystals with gaps under 1 eV in r²SCAN, it missed 66 measured coefficients by 20 μV/K in the median, and nine in ten by under 70."}, "notes": ["BoltzTraP2 interpolated the bands from 111 k-points that symmetry leaves distinct, and misses further points near the edges by about 5 meV.", "Each mass is that of one parabolic band with as many electrons and the same conductivity or Seebeck coefficient. Those are of the electrons alone, and count the undoped crystal's own among them.", "The values without an axis are for grains of all orientations side by side.", "While one sign of carrier conducts, the coefficient depends on how the relaxation time changes with energy, and not on its length. The second set of values has scattering in proportion to the density of states, which in doped crystals missed measurements by more, nearly always falling short, and sometimes had the wrong sign. Among undoped semimetals it had the measured sign in CoSi, NbP, NbAs, TaAs and ScAs, but on r²SCAN's bands not in Fe₂VAl.", "Doping only moves the Fermi level in the static crystal's bands, which is crude at 10²¹ per cm³. Phonon drag and polarons are left out, and whether the crystal can be so doped or so heated isn't calculated."], "caution": "Some of these results are doubtful; see the notes after them.", "values": {"net_doping_per_cm3": [1e+18, 1e+19, 1e+20, 1e+21], "seebeck_coefficient_microvolt_per_K": {"300 K": [-85, -45, null, null], "600 K": [-80, -82, null, null], "900 K": [-75, -88, null, null]}, "seebeck_coefficient_with_scattering_by_density_of_states_microvolt_per_K": {"300 K": [-83, -13, null, null], "600 K": [-73, -33, null, null], "900 K": [-62, -43, null, null]}, "seebeck_coefficient_by_axis_microvolt_per_K": {"a": {"300 K": [-76, -44, null, null], "600 K": [-66, -78, null, null], "900 K": [-61, -81, null, null]}, "c": {"300 K": [-114, -49, null, null], "600 K": [-116, -91, null, null], "900 K": [-110, -105, null, null]}}, "conductivity_over_relaxation_time_1e18_per_ohm_m_s": {"300 K": [0.72, 3.0, null, null], "600 K": [1.7, 3.0, null, null], "900 K": [2.9, 3.7, null, null]}, "conductivity_over_relaxation_time_by_axis_1e18_per_ohm_m_s": {"a": {"300 K": [0.81, 3.1, null, null], "600 K": [1.8, 3.1, null, null], "900 K": [3.1, 3.8, null, null]}, "c": {"300 K": [0.54, 2.8, null, null], "600 K": [1.4, 2.8, null, null], "900 K": [2.5, 3.4, null, null]}}, "undoped_seebeck_coefficient_microvolt_per_K": {"300 K": -68, "600 K": -75, "900 K": -72}, "undoped_seebeck_coefficient_with_scattering_by_density_of_states_microvolt_per_K": {"300 K": -101, "600 K": -77, "900 K": -64}, "undoped_seebeck_coefficient_by_axis_microvolt_per_K": {"a": {"300 K": -55, "600 K": -59, "900 K": -57}, "c": {"300 K": -109, "600 K": -116, "900 K": -109}}, "undoped_conductivity_over_relaxation_time_1e18_per_ohm_m_s": {"300 K": 0.59, "600 K": 1.6, "900 K": 2.8}, "undoped_conductivity_over_relaxation_time_by_axis_1e18_per_ohm_m_s": {"a": {"300 K": 0.67, "600 K": 1.7, "900 K": 3.0}, "c": {"300 K": 0.42, "600 K": 1.3, "900 K": 2.4}}, "undoped_carriers_of_each_sign_per_cm3": {"300 K": 1.2e+18, "600 K": 4.3e+18, "900 K": 9.5e+18}, "fermi_level_above_the_conduction_band_bottom_eV": {"300 K": [0.06, 0.21, null, null], "600 K": [0.11, 0.2, null, null], "900 K": [0.16, 0.22, null, null]}, "conductivity_mass_in_electron_masses": {"300 K": [0.072, 0.094, null, null], "600 K": [0.088, 0.1, null, null], "900 K": [0.11, 0.12, null, null]}, "seebeck_mass_in_electron_masses": {"300 K": [0.068, 0.071, null, null], "600 K": [0.07, 0.075, null, null], "900 K": [0.079, 0.082, null, null]}, "highest_power_factor_over_relaxation_time_1e10_W_per_m_K2_s": {"300 K": 0.78, "600 K": 2.0, "900 K": 3.9}, "doping_at_that_power_factor_per_cm3": {"300 K": 3e+18, "600 K": 1e+19, "900 K": 4e+19}, "seebeck_coefficient_at_that_power_factor_microvolt_per_K": {"300 K": -79, "600 K": -75, "900 K": -71}, "overlap_of_these_bands_eV": 0.01}, "structure": {"cell": {"a": 4.307, "c": 52.844}, "sites": [["Hg", "3a", 0, 0, 0], ["Hg", "3a", 0, 0, 0.1977], ["Hg", "3a", 0, 0, 0.3956], ["Hg", "3a", 0, 0, 0.5987], ["Hg", "3a", 0, 0, 0.7966], ["Se", "3a", 0, 0, 0.1475], ["Se", "3a", 0, 0, 0.5485], ["Se", "3a", 0, 0, 0.7464], ["Se", "3a", 0, 0, 0.9495], ["S", "3a", 0, 0, 0.3473]], "relaxed_in": "r²SCAN+rVV10", "starting_structure": "a calculated one from the Alexandria database"}, "ground_state": {"method": "r²SCAN+rVV10", "program": "dft", "energy_above_hull_meV_per_atom": 32, "magnetic_order": "none"}, "notes_on_the_results": {"notes": ["The bands are r²SCAN's, corrected by a fit to HSE06's own levels at 58 k-points. Near the edges the fit misses a point that is left out of it by about 16 meV, on average.", "The bands have an overlap of 0.01 eV, against next to no gap or overlap in r²SCAN with spin–orbit coupling. A narrow gap or an overlap can change much with the method, and these results with it. HSE06 was made self-consistent on a thin k-mesh, which can widen a narrow gap by about 0.05 eV.", "Within 0.3 eV of their bottom, the conduction bands have minima at Γ (one valley). Near the valence band's top the fit misses one of HSE06's own levels by 39 meV.", "If the real crystal has a gap, even HSE06 may leave it too narrow or closed, since the structure was relaxed without one, which can move the bonds that set it.", "The undoped crystal's own electrons and holes change the coefficient by 10 μV/K or more up to 10¹⁸ per cm³ at 300 K, up to 10¹⁸ at 600 K and up to 10¹⁹ at 900 K, and the second set's often at heavier doping and lower temperature too. Those values hang on the overlap, and on giving electrons and holes the same relaxation time.", "The undoped values hang on the overlap, and the coefficient above all on the assumption that electrons and holes have the same relaxation time.", "A null Seebeck coefficient at one doping is where the Fermi level would lie over 0.5 eV beyond the overlap, which wasn't calculated.", "The highest power factor is sought among the dopings of 10¹⁷ to 10²¹ per cm³ that give the coefficient the carriers' own sign, and leave the Fermi level within 0.5 eV of the overlap. At 300, 600 and 900 K its coefficient is under 100 μV/K in size, so the carriers' own conduction of heat would leave a poor thermoelectric.", "The remaining notes are on the crystal's structure and ground state.", "The ground state's bands, in r²SCAN+rVV10, touch or overlap only slightly, and that functional can close a real gap."]}, "run_times": {"this_property": ["r²SCAN single point, 2 runs (10 atoms): 12 s (49 k-points) and 28 s (361 k-points) on 4 vCPUs (AMD EPYC).", "r²SCAN single point with band energies, 2 runs (10 atoms, 196 k-points): 23 s (bands at 88 k-points) and 33 s (bands at 280 k-points) on 16 vCPUs (AMD EPYC).", "r²SCAN single point with band energies, 2 runs (10 atoms, 196 k-points): 23 s (bands at 12 k-points) and 26 s (bands at 15 k-points) on 4 vCPUs (AMD EPYC).", "r²SCAN+SOC single point with band energies, 6 runs (10 atoms, 200 k-points): from 24 s (bands at 1 k-point) to 60 s (bands at 50 k-points) on 16 vCPUs (AMD EPYC), summing to 3.9 min.", "Gaussian-process model of a hybrid's correction to the bands, 5 runs: 2 to 3 s each on 4 vCPUs (AMD EPYC), summing to 11 s.", "HSE06+SOC single point with band energies, 5 runs (10 atoms, 16 k-points, light settings): from 2.5 min (bands at 9 k-points) to 3.1 min (bands at 12 k-points) on 32 vCPUs (AMD EPYC), summing to 14 min.", "BoltzTraP2, band interpolation and Boltzmann transport (10 atoms, 22 bands, 111 irreducible k-points): 11 s on 4 vCPUs (AMD EPYC).", "BoltzTraP2, band interpolation and search for valleys (10 atoms, 22 bands, 111 irreducible k-points): 14 s on 4 vCPUs (AMD EPYC).", "Together these used 9.0 vCPU-hours."]}}